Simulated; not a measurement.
{"formula": "K2TlVCl6", "space_group": "P-1", "property": "effective masses", "method": {"name": "r²SCAN+U+rVV10 without spin–orbit coupling or phonons, as the bare bands' conductivity masses, averaged over each edge's carriers at 300 K", "program": "Our DFT code and BoltzTraP2 26.3.1"}, "notes": ["A carrier's mass is the harmonic mean over directions.", "The distance to the next band is the least at one k-point, among the states within 0.1 eV of the edge.", "The moments are held in their order, which a real crystal may have lost at 300 K. Another order, even of nearly the same energy, can halve or double a heavy mass.", "Values are capped at 50 mₑ. A heavier mass is only rough, and the interpolation's noise can make it far too light.", "These masses can depend strongly on the U, and with the same U two codes differed by a quarter in one of our tests. Real carriers in such a crystal may hop as small polarons, which are left out.", "The remaining notes are on the crystal's structure and ground state.", "In our tests on five chlorides and bromides, the gap in r²SCAN with a U was up to 1.5 eV too narrow.", "r²SCAN+U+rVV10 can choose the wrong magnetic order, or give one to a crystal that really has none.", "With a U, an order of the d orbitals can distort a crystal far more than it really does."], "caution": "Some of these results are doubtful; see the notes after them.", "values": {"electron_mass_mₑ": 8.3, "electron_masses_by_direction_mₑ": {"at 4° from a": 4.2, "at 17° from the normal to the ac plane": 8.1, "normal to the ab plane": "over 50"}, "electron_density_of_states_mass_mₑ": 5.7, "effective_density_of_conduction_states_at_300_K_per_cm3": 3.4e+20, "distance_to_the_next_conduction_band_of_its_spin_eV": 1.17, "hole_mass_mₑ": 5.4, "hole_masses_by_direction_mₑ": {"at 19° from [1−1−1]": 3.0, "at 15° from [11−1]": 7.1, "at 6° from [1−11]": 13}, "hole_density_of_states_mass_mₑ": 5.3, "effective_density_of_valence_states_at_300_K_per_cm3": 3.1e+20, "distance_to_the_next_valence_band_of_its_spin_eV": 0.04}, "structure": {"cell": {"a": 6.921, "b": 7.2, "c": 7.382, "alpha": 64.72, "beta": 64.28, "gamma": 64.22}, "sites": [["K", "2i", 0.263, 0.2535, 0.2711], ["Tl", "1a", 0, 0, 0], ["V", "1h", 0.5, 0.5, 0.5], ["Cl", "2i", 0.1846, 0.3681, 0.672], ["Cl", "2i", 0.2766, 0.8136, 0.6232], ["Cl", "2i", 0.3929, 0.686, 0.1833]], "relaxed_in": "r²SCAN+U+rVV10 (U = 1 eV on V)", "starting_structure": "a calculated one from the Alexandria database"}, "ground_state": {"method": "r²SCAN+U+rVV10", "program": "our DFT code", "energy_above_hull_meV_per_atom": 43, "magnetic_order": "antiferromagnetic", "kind_of_order_is_decided_in_this_method": false}, "repeats": [{"of": "a calculation of effective masses", "report": ["Carrier masses, on the structure that our DFT code relaxed, by BoltzTraP2 on VASP's bands in r²SCAN+U+rVV10 without spin–orbit coupling, whose gap is 1.46 eV. They are averaged over the carriers in all of a band edge's valleys at 300 K, with one relaxation time.", "Electrons: 4.11 mₑ at 4° from a, 7.61 at 17° from the normal to the ac plane and 890 normal to the ab plane, with a harmonic mean of 7.98. Their density-of-states mass, with all bands and valleys, is 5.55 mₑ. At the edge's own wavevector, the next band of its spin lies 1.13 eV higher. Among the states within 0.1 eV of the edge, that vertical distance falls to about 1.12 eV.", "Holes: 4.08 mₑ at 19° from b, 11.5 at 20° from [10−1] and 21.8 at 9° from [1−11], with a harmonic mean of 7.94. Their density-of-states mass, with all bands and valleys, is 6.65 mₑ. At the edge's own wavevector, the next band of its spin lies 0.09 eV lower. Among the states within 0.1 eV of the edge, that vertical distance falls to about 0.02 eV.", "A mass over 50 mₑ is only rough, and the interpolation's noise can make it far too light.", "The magnetic cell is twice as large as the crystal's primitive cell. That folds the bands, so the next band can be the same one, brought from another wavevector.", "Each run chooses its own uniform k-mesh, which here has 108 points, so part of any difference from another run may be the mesh's.", "These masses can depend strongly on the U, and with the same U two codes differed by a quarter in one of our tests. Real carriers in such a crystal may hop as small polarons, which are left out.", "VASP can't search for the lowest filling of the d orbitals, so it was started from the one that our DFT code found, and kept that."], "run_times": {"this_calculation": ["Our DFT code, r²SCAN+U+rVV10 single point, 5 runs (20 atoms, spin-polarised): from 11 s (12 k-points, light settings) to 27 s (18 k-points) on 16 vCPUs (Intel Xeon), summing to 99 s.", "Our DFT code, r²SCAN+U+rVV10 search for the lowest filling of the orbitals, 2 runs (20 atoms, 6 k-points, spin-polarised, light settings): 51 s to 12 min each on 4 vCPUs (Intel Xeon).", "BoltzTraP2, band interpolation and Boltzmann transport (20 atoms, 8 bands, 318 irreducible k-points): 3 s on 4 vCPUs (AMD EPYC)."]}}], "notes_on_the_results": {"notes": ["Electrons: 4.19 mₑ at 4° from a, 8.14 at 17° from the normal to the ac plane and 970 normal to the ab plane, with a harmonic mean of 8.27. Their density-of-states mass, with all bands and valleys, is 5.67 mₑ. At the edge's own wavevector, the next band of its spin lies 1.18 eV higher. Among the states within 0.1 eV of the edge, that vertical distance falls to about 1.17 eV.", "The gap of these bands, 1.51 eV, is well under HSE06's, 2.78, but HSE06 can overstate the gaps of such compounds, so either may be the nearer.", "The magnetic cell is twice as large as the crystal's primitive cell. That folds the bands, so the next band can be the same one, brought from another wavevector.", "The remaining notes are on the crystal's structure and ground state.", "The crystal's relaxation began in space group R-3 with 10 atoms in the primitive cell, and didn't keep that symmetry.", "The magnetic order is undecided, since the lowest states are too close to rank with confidence.", "The gap depends on the order: in r²SCAN+U+rVV10 and on the same k-points, another state, with a net moment of 2.0 μB per formula unit, has a gap that is 0.15 eV narrower."], "on_the_method": {"known_error": "We have no test on magnets or on bands as narrow as its electrons' and holes', whose masses depend strongly on the functional and the U, and whose real carriers often hop as small polarons."}}, "run_times": {"this_property": ["Our DFT code, r²SCAN+U+rVV10 single point with band energies, 5 runs (20 atoms, 72 k-points, spin-polarised): from 46 s (bands at 1 k-point) to 6.0 min (bands at 303 k-points) on 16 vCPUs (Intel Xeon), summing to 14 min.", "BoltzTraP2, band interpolation and Boltzmann transport (20 atoms, 10 bands, 319 irreducible k-points): 3 s on 4 vCPUs (AMD EPYC).", "Together these used 3.9 vCPU-hours."]}}